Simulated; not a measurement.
{"film": "Ir", "face": "Ir(111)", "precursor": "Ir(MeCp)(cod)", "co_reactants": ["CH3CH(CH3)OH"], "abbreviations": {"MeCpH": "1-methylcyclopentadiene, C6H8", "MeCp": "methylcyclopentadienyl, C6H7", "cod": "1,5-cyclooctadiene, C8H12"}, "about": "A calculated cycle of thermal atomic layer deposition (ALD), in growth on one face of the film itself, so it says nothing of nucleation on another material. Its values are calculated, and use a measurement only where they say so. The precursor and the process may never have been tried, and volatility wasn't calculated. * marks an adsorbed species, (g) a gas and (s) a solid. Formulas show which atoms are joined, and no multiple bonds.", "caveat": "In rev-vdW-DF2's tests of this slab with Cl, CO and an adatom, a finer k-mesh than the energies' moved an energy of adsorption by up to 0.02 eV (1.0%), a wider cell (where the site was the same) by 0.05 eV (2.3%), and more held layers by 0.06 eV (2.9%), where the percentages are of those energies' mean size.", "series": ["Thermal ALD on Ir(111) with CH3CH(CH3)OH, in which the metal's precursor changes", "Thermal ALD on Ir(111) from Ir(MeCp)(cod), in which the co-reactant changes", "Thermal ALD from Ir(MeCp)(cod) and CH3CH(CH3)OH, in which the film or its face changes"], "conditions": "Ir(MeCp)(cod) at 10 Pa for 2 s, then CH3CH(CH3)OH at 100 Pa for 10 s, each followed by 5 s in vacuum.", "method": {"slab": "The slab was cut from the crystal at rev-vdW-DF2's lattice (a = 3.859 Å), and is 11.1 Å thick, with its lowest 67% of atoms held.", "dft": "Plane-wave PAW DFT in our DFT code. Each adsorbed fragment and each step was calculated alone on a slab about 11 to 14 Å wide. Learned potentials proposed poses and paths, and rev-vdW-DF2 gave the structures and the adsorbates' harmonic vibrations. r²SCAN+rVV10, optB88-vdW and RPBE are single points on those. optB88-vdW is close kin to rev-vdW-DF2, so their agreement shows little. RPBE has no dispersion, and can leave a molecule unbound on those structures, which acts as a false barrier to its landing, so its kinetics means little for bulky precursors.", "network": "The steps were listed by rule: the loss of each ligand, the scissions of small fragments, chosen transfers of H and of ligands, and the ways to volatile products. A step outside that list may be faster. A metal complex or silane that any of our cycles doses is taken only in the pose in which it lands, even where a step makes it on the face. Some have a form that is lower by 0.2 to about 2 eV, so such a step can be far too slow. A larger ligand breaks down only by the one or two routes that a rough search with the learned potential PET-MAD found easiest, and takes H in one order. That choice matters: for one Ru precursor, adding other cycles' carbon fragments cut the growth 7 to 600 times, and the precursor's own deposition thousands of times.", "rates": "Harmonic transition-state theory, on the adsorbates' own modes less a saddle's lowest, with those under 50 cm⁻¹ raised to that, and ideal gases with their full entropy. There's no tunnelling, and equivalent paths count once. Diffusion and a molecule's landing in its adsorbed state are assumed to have no barrier. An atom joins or leaves a solid, with no barrier, as a bare adatom. On a flat face a lone one usually lies well above the solid, so the last ligand may leave more easily at a real step or island. A metal atom can also do so with one of the face's O, as at a kink, and in a further run with one halogen. Either can give etching, which may or may not be real. Where DFT's layers of a compound film's own elements, or of Al or Zn, gather into islands, atoms also pass straight between those and the solids, which can speed etching as well as growth, though a step's values are a lone adatom's. Other atoms first have to leave theirs.", "simulation": "Our own mean-field rate equations, with 15 sites a nm² and nothing fitted to measurements, ran from the clean face for up to 100 cycles. Residues can go on building up for thousands, so even a growth that isn't marked as still changing may later fall, or stop. By-products never return, one with a metal, Si or B but no C or H leaves no faster than its vapour pressure in that functional allows (where it isn't also a reactant, and the calculated solids and 100 Pa of O2 can make it up; RPBE's is often many powers of ten above the others', and can give false etching), and the face keeps its structure. In a cycle, residues stay on top and block the face, and a solid that their chemical potentials favour is only noted. The precursor was also run by itself, on the steps that all its cycles on this face share, and once more with its metal's carbides, nitrides, oxides and phosphides free to grow and one atomic layer of the film within reach. Any carbon of its own can also become graphite, with no barrier, in a third such run, and in no other. In those three its own O, and its N except on a nitride, are crowded as its other fragments are. No other solid has a surface of its own, so the model can miss the growth of an oxide that ends a real window. The cycles ended sooner only where they repeated exactly, or were very slow to integrate. Any others are marked as still changing if their deposit varied by over 5% plus 0.005 atoms a nm² in the last 30, unless they swing. A swing's mean can depend on the time steps. Bare foreign adatoms that are under 1e-20 a site name no solid, unless the face also holds islands of them, or bare carbon chains.", "crowding": "A fragment's binding weakens as in DFT's layers of it, or of one with the same two or more atoms other than H, and steeply beyond the densest, which a small cell can make too sharp for a large ligand. Any other, and NH3, is raised by the layer's spreading pressure times its van der Waals footprint, and if it's volatile by at most its binding. Any attraction in DFT's layers is left out, unless single atoms gather into islands. A gas with a calculated vapour pressure counts as volatile above 1e-4 Pa, a sharp switch that can itself start or stop the growth. Only this cycle's own layers lend their curves, so another cycle on this face may crowd the same fragment differently. A molecule that may lie on top of the layer takes almost no room, so one that evaporates slowly can pile up past a layer. A metal complex's saddle is raised as its reactants are, and any other by the mean of its two sides. There are no hydrogen bonds between unlike species, so NH3 and H2O are hindered too much. In 5678 of our rev-vdW-DF2 calculations of a fragment or a saddle in a layer of another, made after this rule was chosen, the mean rise was 0.52 eV, and 0.80 eV by this rule, whose mean error was 0.50 eV (77% of the rises' mean size). 40% of those layers were of O, CO, Cl or F, and 75% on pure metals. A full layer can jam, since a step's products need their whole size in it, which can give a false lack of growth. Growth can be very sensitive to those sizes: making one residue 7% smaller cut one cycle's a hundredfold, and giving fragments that differ only in H their own sizes, in place of one, moved some onsets by over 200 K, in several functionals alike. The model also assumes that H crowds only H, that bare metal atoms crowd only each other, that a co-reactant's own O, N, halogen, Si, B, Al or Zn species crowd only each other (but for O beside a halide or oxide precursor), and that all the rest crowd each other. In DFT's layers those groups do crowd each other. The assumption stands in for a real layer's defects and for reactions on top of it, so the groups' amounts can add up to more than a real face holds. One further run has a single group. Where a layer was calculated in two cells, and its lone fragment binds more strongly in the wider one than in the narrower, that gain counts as part of the crowding here, also for the fragments that take its curve, and so isn't in the printed steps."}, "checks_against_measurements": ["This model missed our pass mark against published processes (70% of each outcome right, and temperatures within 50 K, better than guessing their median and 75% in order). So did an earlier version, whose cases guided its changes. It ran at its own doses, on flat faces, and is fitted to no case, but wasn't built blind to any. Growth counted, self-limited or not, at any temperature that the paper tried, unless one foreign solid stayed favoured. The figures are rev-vdW-DF2's. Its new cases are too few for a pass. Of 6 processes that grew the metal, it grew it in 3, but all of those are just old cases with one more dose. In 6 that grew an oxide or a nitride, it grew no metal, but nothing else either. For 7 precursors, its temperatures of decomposition were a mean 219 K from the published ones (42% of the absolute temperature; +162 K with its sign), or 120 K (23%; +40 K) if their carbon can become graphite, against 85 K for guessing their median. Many of the published ones are only upper bounds, and one is disputed. On the old cases, which are no test of the changes, it grew the metal in 19 of the 24 that did (RPBE in 4, and rev-vdW-DF2 in 2 if every adsorbate crowds every other), and wrongly in 3 of the 11 that didn't. It was off by 78 K (16%; +58 K) in 18 lowest reported temperatures of growth, against 47 K for guessing, and by 267 K (50%; +255 K) in 8 of decomposition, or 126 K (24%; +37 K) with graphite, against 86 K. Temperatures outside 50 to 650 °C count as those ends, and without graphite 9 of the 15 precursors didn't decompose below 650 °C. Most of the processes that grew the metal burn the ligands of Ru, Rh or Ir, and none confirms the model's growth from a chloride, or of a silicide or an aluminide.", "Against the tabulated enthalpies of 26 whole reactions of 12 precursors (halides, carbonyls and RuO₄), for each molecule of precursor, the mean absolute error was 1.57 eV (47% of the mean size) in rev-vdW-DF2, 1.59 (47%) in r²SCAN+rVV10, 1.94 (57%) in optB88-vdW and 1.76 (52%) in RPBE. Every one was too far uphill in every method, so the methods' spread doesn't show this error. VASP repeated three of them in all but RPBE, and was a further 0.05 to 0.36 eV uphill (2% to 13% of the error). In rev-vdW-DF2, 93 differences between them of over 0.3 eV (5.1 on average) were 15% off, and 95% had the right sign. So rev-vdW-DF2 missed our pass mark (0.5 eV and 15%). For 3 that burn two precursors' ligands, the mean absolute error was 5.53 eV (8.9% of the mean size) in rev-vdW-DF2, 4.46 (7.1%) in r²SCAN+rVV10, 5.67 (9.1%) in optB88-vdW and 4.88 (7.8%) in RPBE. So rev-vdW-DF2 missed our pass mark (the same).", "Against 15 barriers of small molecules on Ru, Rh, Ir and NiAl, derived from measurements (three are those of functionals that match molecular beams, one of them RPBE), the mean absolute error was 0.41 eV (46% of the mean size) in rev-vdW-DF2, 0.50 (55%) in r²SCAN+rVV10, 0.35 (39%) in optB88-vdW and 0.16 (18%) in RPBE. On average rev-vdW-DF2 put the 7 from the gas 0.56 eV (77%) too low, the 5 splittings on the surface 0.29 eV (31%) too low and the 3 recombinations 0.28 eV (22%) too high. In rev-vdW-DF2, 29 differences between them of over 0.2 eV (0.87 on average) were 58% off, and 86% had the right sign. So rev-vdW-DF2 missed our pass mark (0.2 eV and 25%, with differences under 50% off and 85% right in sign). RPBE met it. Trends between faces are barely tested. No measured case had a halogen, a precursor or a large ligand, or was on Mo or a silicide.", "Against 9 binding energies of H, O and small molecules on Ru, Rh and Ir, derived from measurements, the mean absolute error was 0.33 eV (29% of the mean size) in rev-vdW-DF2, 0.49 (43%) in r²SCAN+rVV10, 0.33 (29%) in optB88-vdW and 0.29 (25%) in RPBE. In rev-vdW-DF2, all of them were too strong. RPBE's error is mostly that of NH₃ and two alkanes, which it binds too weakly or not at all. In rev-vdW-DF2, 7 differences between them of over 0.2 eV (0.61 on average) were 25% off, and 100% had the right sign. So rev-vdW-DF2 missed our pass mark (0.2 eV and 25%, with differences under 50% off and 85% right in sign). Trends between faces are barely tested. No measured case had a halogen, a precursor or a large ligand, or was on Mo or a compound."], "this_network": {"fragments": 98, "steps": {"with a saddle": 127, "with no saddle on their lowest proposed path": 1, "with an estimated top": 3}, "layers": 12}, "how_steps_are_given": "Each functional's list is the reaction energy and the barrier (electronic, in eV), and log10 of the rate constant per second at 200, 300 and 400 °C. All are for the bare face, and count from reactants that lie apart, so crowding changes them. A rate is the constant times each reactant's coverage, and a landing's is for one site at its dose's pressure. The bonds and the prefactor are rev-vdW-DF2's, and the prefactor goes with the electronic barrier at 300 °C. The lists of fastest steps rank only scissions, chosen transfers and desorption, and not additions or most other reverse steps, which may be faster.", "cycle": {"simulation": "rev-vdW-DF2's at 400 °C", "outcome": "no growth of Ir, with solid C favoured", "route": "A closed route for one unit of film, which doesn't run at any useful rate. It's pieced together from the commonest steps in any of that simulation's cycles, with a preference for taking up a co-reactant and for ordinary by-products.", "net": {"reaction": "Ir(MeCp)(cod)(g) + 9/2 CH3CH(CH3)OH(g) → Ir(s) + 9/2 CH3C(CH2)OH(g) + 7 C2H4(g)", "electronic energy, and free energy at 200, 300 and 400 °C with each gas at 1 bar, in eV": {"rev-vdW-DF2": [7.15, 1.37, 0.3, -0.76], "r²SCAN+rVV10": [7.79, 2.02, 0.95, -0.11], "optB88-vdW": [6.79, 1.02, -0.05, -1.12], "RPBE": [5.21, -0.57, -1.64, -2.7]}, "agreement": "The functionals disagree on the sign at 300 °C, where they differ by up to 2.59 eV, or 352% of its mean size.", "by_other_methods": {"about": "Enthalpy at 298 K, partly from measurement. The gases and the solid's free atoms are in each method, in Gaussians, with rev-vdW-DF2's vibrations. The atoms condense by their elements' measured enthalpies of sublimation (CRC Handbook, 2000), and a compound forms from its elements in rev-vdW-DF2. It has no spin–orbit coupling, whose lowering of a heavy atom would put deposition further downhill. No rate or simulation uses it. Against the tabulated enthalpies of 12 reductions of gaseous halides and oxides by H₂, the mean absolute error was 0.46 eV (20% of the mean size) in ωB97M-V, 0.55 (23%) in ωB97M(2) and 0.35 (15%) in CCSD(T). So ωB97M-V missed our pass mark (0.5 eV and 15%). On the 26 reactions by which the slabs' methods were checked, the mean absolute error was 0.72 eV (21% of the mean size) in ωB97M-V, 0.85 (25%) in ωB97M(2) and 0.32 (9.4%) in CCSD(T). On the 3 that burn ligands, the mean absolute error was 1.68 eV (2.7% of the mean size) in ωB97M-V, 1.68 (2.7%) in ωB97M(2) and 0.32 (2.1%) in CCSD(T) (on the 1 that gave a value). No scored case had Rh or Ir.", "enthalpy_at_25_°C_eV": {"CCSD(T)": 7.09, "ωB97M-V": 6.9, "ωB97M(2)": 8.02}}}, "doses": [{"dose": "Ir(MeCp)(cod)", "sum": "Ir(MeCp)(cod)(g) + 9 H* → Ir(s) + 7 C2H4(g)", "steps": [{"step": "Ir(MeCp)(cod)(g) → Ir(MeCp)(cod)*", "rev-vdW-DF2": [-1.29, 0.0, 3.6, 3.6, 3.5], "r²SCAN+rVV10": [-1.65, 0.0, 3.6, 3.6, 3.5], "optB88-vdW": [-1.37, 0.0, 3.6, 3.6, 3.5], "RPBE": [0.44, 0.44, -6.0, -5.1, -4.5]}, {"step": "Ir(MeCp)(cod)* → Ir(cyclo[CCH2CH2CHCHCH2CH2CH])(MeCp)* + H*", "note": "Its lowest proposed path had no saddle. Any further barrier is the height of a pose on that path over the lowest one.", "rev-vdW-DF2": [-2.64, 10.0, 10.4, 10.7], "r²SCAN+rVV10": [-3.0, 0.13, 12.0, 12.0, 12.1], "optB88-vdW": [-2.48, 0.55, 7.5, 8.3, 8.9], "RPBE": [-1.18, 1.57, -3.4, -0.6, 1.3], "log10_prefactor": 13.1}, {"step": "Ir(cyclo[CCH2CH2CHCHCH2CH2CH])(MeCp)* → Ir(MeCp)* + cyclo[CCH2CH2CHCHCH2CH2CH]*", "note": "Its top isn't a converged saddle, but is held where a learned potential's was.", "rev-vdW-DF2": [0.08, 1.78, -4.5, -1.2, 1.1], "r²SCAN+rVV10": [0.06, 1.84, -5.1, -1.7, 0.7], "optB88-vdW": [0.09, 1.72, -3.8, -0.7, 1.6], "RPBE": [-0.41, 1.53, -1.9, 0.9, 2.9], "log10_prefactor": 14.4}, {"step": "cyclo[CCH2CH2CHCHCH2CH2CH]* → cyclo[CCH2CH2CHCCH2CH2CH]* + H*", "rev-vdW-DF2": [-0.47, 0.14, 12.6, 12.7, 12.7], "r²SCAN+rVV10": [-0.57, 0.07, 13.0, 13.1, 13.1], "optB88-vdW": [-0.37, 0.25, 11.4, 11.7, 11.8], "RPBE": [-0.28, 0.3, 10.9, 11.2, 11.5], "bonds_at_the_saddle": "C–H 1.40 Å", "log10_prefactor": 13.9}, {"step": "cyclo[CCH2CH2CHCCH2CH2CH]* → cyclo[CCH2CH2CHCCHCH2CH]* + H*", "rev-vdW-DF2": [-0.38, 0.32, 10.5, 11.0, 11.3], "r²SCAN+rVV10": [-0.43, 0.3, 10.7, 11.1, 11.4], "optB88-vdW": [-0.33, 0.41, 9.6, 10.2, 10.7], "RPBE": [-0.3, 0.4, 9.7, 10.3, 10.7], "bonds_at_the_saddle": "C–H 1.51 Å", "log10_prefactor": 13.8}, {"step": "cyclo[CCH2CH2CHCCHCH2CH]* → cyclo[CCCH2CH2CCHCH2CH]* + H*", "rev-vdW-DF2": [-0.29, 0.32, 10.6, 11.1, 11.4], "r²SCAN+rVV10": [-0.42, 0.21, 11.7, 12.0, 12.2], "optB88-vdW": [-0.24, 0.41, 9.7, 10.3, 10.8], "RPBE": [-0.27, 0.36, 10.2, 10.8, 11.2], "bonds_at_the_saddle": "C–H 1.46 Å", "log10_prefactor": 13.9}, {"step": "cyclo[CCCH2CH2CCHCH2CH]* → cyclo[CCCH2CH2CCCH2CH]* + H*", "rev-vdW-DF2": [-0.07, 0.69, 6.9, 8.0, 8.8], "r²SCAN+rVV10": [-0.18, 0.62, 7.6, 8.6, 9.3], "optB88-vdW": [-0.02, 0.77, 6.0, 7.3, 8.2], "RPBE": [-0.04, 0.74, 6.3, 7.5, 8.4], "bonds_at_the_saddle": "C–H 1.39 Å", "log10_prefactor": 14.0}, {"step": "cyclo[CCCH2CH2CCCH2CH]* → CCH2CH2CCCH2CHC*", "rev-vdW-DF2": [-0.8, 1.03, 2.8, 4.6, 5.9], "r²SCAN+rVV10": [-0.93, 1.01, 2.9, 4.7, 6.0], "optB88-vdW": [-0.78, 1.07, 2.3, 4.3, 5.6], "RPBE": [-0.93, 1.03, 2.8, 4.6, 5.9], "bonds_at_the_saddle": "C–C 1.93 Å", "log10_prefactor": 13.6}, {"step": "CCH2CH2CCCH2CHC* → CCH2CH2CCCHCHC* + H*", "rev-vdW-DF2": [0.07, 1.09, 3.6, 5.4, 6.6], "r²SCAN+rVV10": [0.11, 1.2, 2.4, 4.3, 5.7], "optB88-vdW": [0.02, 1.11, 3.4, 5.1, 6.4], "RPBE": [0.02, 1.12, 3.2, 5.0, 6.3], "bonds_at_the_saddle": "C–H 1.46 Å", "log10_prefactor": 14.9}, {"step": "CCH2CH2CCCHCHC* → CCH2CH2C* + CCHCHC*", "rev-vdW-DF2": [-0.35, 1.54, -2.4, 0.3, 2.3], "r²SCAN+rVV10": [-0.51, 1.61, -3.2, -0.3, 1.7], "optB88-vdW": [-0.17, 1.6, -3.1, -0.3, 1.8], "RPBE": [-0.23, 1.59, -3.0, -0.1, 1.9], "bonds_at_the_saddle": "C–C 1.94 Å", "log10_prefactor": 13.9}, {"step": "Ir(MeCp)* → Ir(cyclo[C(CH2)CHCHCHCH])* + H*", "rev-vdW-DF2": [0.12, 0.96, 3.4, 4.9, 6.0], "r²SCAN+rVV10": [0.01, 1.03, 2.7, 4.4, 5.5], "optB88-vdW": [0.18, 0.98, 3.2, 4.8, 5.9], "RPBE": [0.49, 1.1, 1.9, 3.7, 5.0], "bonds_at_the_saddle": "C–H 1.94 Å", "log10_prefactor": 13.4}, {"step": "Ir(cyclo[C(CH2)CHCHCHCH])* → Ir* + cyclo[C(CH2)CHCHCHCH]*", "rev-vdW-DF2": [0.07, 1.01, 1.9, 3.5, 4.7], "r²SCAN+rVV10": [0.05, 1.06, 1.4, 3.1, 4.4], "optB88-vdW": [0.14, 1.14, 0.5, 2.4, 3.8], "RPBE": [0.63, 1.66, -5.0, -2.1, -0.1], "bonds_at_the_saddle": "Ir–C 2.20 Å", "log10_prefactor": 12.5}, {"step": "cyclo[C(CH2)CHCHCHCH]* → cyclo[C(CH)CHCHCHCH]* + H*", "rev-vdW-DF2": [0.59, 1.1, 2.6, 4.4, 5.7], "r²SCAN+rVV10": [0.54, 1.11, 2.6, 4.4, 5.7], "optB88-vdW": [0.68, 1.21, 1.4, 3.4, 4.9], "RPBE": [0.67, 1.19, 1.7, 3.7, 5.1], "bonds_at_the_saddle": "C–H 1.51 Å", "log10_prefactor": 14.1}, {"step": "cyclo[C(CH)CHCHCHCH]* → cyclo[C(C)CHCHCHCH]* + H*", "rev-vdW-DF2": [0.02, 0.63, 7.7, 8.7, 9.4], "r²SCAN+rVV10": [-0.04, 0.61, 8.0, 8.9, 9.6], "optB88-vdW": [0.08, 0.71, 6.9, 8.0, 8.8], "RPBE": [0.07, 0.69, 7.1, 8.2, 9.0], "bonds_at_the_saddle": "C–H 1.49 Å", "log10_prefactor": 14.3}, {"step": "cyclo[C(C)CHCHCHCH]* → cyclo[C(C)CCHCHCH]* + H*", "rev-vdW-DF2": [0.34, 0.98, 4.6, 6.3, 7.4], "r²SCAN+rVV10": [0.34, 1.02, 4.2, 5.9, 7.1], "optB88-vdW": [0.28, 0.96, 4.9, 6.5, 7.6], "RPBE": [0.17, 0.84, 6.1, 7.5, 8.5], "bonds_at_the_saddle": "C–H 1.47 Å", "log10_prefactor": 14.9}, {"step": "cyclo[C(C)CCHCHCH]* → CCHCHCHCC*", "rev-vdW-DF2": [-0.29, 0.95, 4.1, 5.8, 7.0], "r²SCAN+rVV10": [-0.3, 1.03, 3.2, 5.1, 6.4], "optB88-vdW": [-0.37, 0.93, 4.3, 6.0, 7.2], "RPBE": [-0.51, 0.8, 5.7, 7.1, 8.2], "bonds_at_the_saddle": "C–C 1.96 Å", "log10_prefactor": 14.2}, {"step": "CCHCHCHCC* → CCHCHCHC* + C*", "rev-vdW-DF2": [-0.56, 0.9, 4.0, 5.6, 6.7], "r²SCAN+rVV10": [-0.75, 0.92, 3.8, 5.4, 6.6], "optB88-vdW": [-0.4, 1.0, 3.0, 4.8, 6.0], "RPBE": [-0.23, 1.04, 2.5, 4.4, 5.7], "bonds_at_the_saddle": "C–C 1.92 Å", "log10_prefactor": 13.5}, {"step": "CCHCHCHC* → CHCHCHC* + C*", "rev-vdW-DF2": [0.59, 1.66, -4.9, -1.9, 0.2], "r²SCAN+rVV10": [0.45, 1.64, -4.8, -1.8, 0.3], "optB88-vdW": [0.71, 1.67, -5.1, -2.1, 0.1], "RPBE": [0.73, 1.72, -5.6, -2.5, -0.3], "bonds_at_the_saddle": "C–C 2.58 Å", "log10_prefactor": 12.6}, {"step": "CCH2CH2C* → CCH2CHC* + H*", "rev-vdW-DF2": [0.28, 0.99, 3.7, 5.4, 6.5], "r²SCAN+rVV10": [0.16, 0.93, 4.4, 5.9, 6.9], "optB88-vdW": [0.35, 1.08, 2.8, 4.6, 5.9], "RPBE": [0.43, 1.15, 2.1, 4.0, 5.3], "bonds_at_the_saddle": "C–H 1.63 Å", "log10_prefactor": 14.1}, {"step": "CCH2CHC* → CCHCHC* + H*", "rev-vdW-DF2": [-0.14, 0.8, 5.8, 7.1, 8.0], "r²SCAN+rVV10": [-0.23, 0.75, 6.4, 7.6, 8.4], "optB88-vdW": [-0.08, 0.9, 4.8, 6.2, 7.3], "RPBE": [-0.02, 0.93, 4.5, 6.0, 7.0], "bonds_at_the_saddle": "C–H 1.47 Å", "log10_prefactor": 14.1}, {"step": "CHCHCHC* → CCHCHC* + H*", "rev-vdW-DF2": [-0.28, 0.32, 11.0, 11.4, 11.7], "r²SCAN+rVV10": [-0.36, 0.27, 11.6, 11.9, 12.1], "optB88-vdW": [-0.21, 0.43, 9.9, 10.5, 11.0], "RPBE": [-0.22, 0.39, 10.3, 10.8, 11.2], "bonds_at_the_saddle": "C–H 1.46 Å", "log10_prefactor": 14.3}, {"step": "CCHCHC* → CHCHC* + C*", "times": "3", "rev-vdW-DF2": [0.53, 1.65, -3.9, -0.9, 1.2], "r²SCAN+rVV10": [0.42, 1.69, -4.3, -1.3, 0.9], "optB88-vdW": [0.54, 1.65, -4.0, -0.9, 1.2], "RPBE": [0.57, 1.69, -4.3, -1.2, 0.9], "bonds_at_the_saddle": "C–C 2.13 Å", "log10_prefactor": 13.6}, {"step": "CHCHC* → CHC* + CH*", "times": "3", "rev-vdW-DF2": [0.0, 1.27, 0.6, 2.9, 4.5], "r²SCAN+rVV10": [-0.08, 1.32, 0.2, 2.5, 4.1], "optB88-vdW": [0.05, 1.3, 0.4, 2.7, 4.3], "RPBE": [0.01, 1.29, 0.5, 2.8, 4.4], "bonds_at_the_saddle": "C–C 2.00 Å", "log10_prefactor": 14.1}, {"step": "CHC* + H* → CH2C*", "times": "3", "rev-vdW-DF2": [-0.66, 0.78, 5.0, 6.4, 7.3], "r²SCAN+rVV10": [-0.58, 0.89, 3.8, 5.4, 6.5], "optB88-vdW": [-0.72, 0.78, 4.9, 6.3, 7.3], "RPBE": [-0.75, 0.8, 4.7, 6.1, 7.1], "bonds_at_the_saddle": "C–H 1.60 Å", "log10_prefactor": 13.2}, {"step": "CH2C* + H* → CH2CH*", "times": "3", "rev-vdW-DF2": [0.45, 0.62, 6.2, 7.3, 8.1], "r²SCAN+rVV10": [0.6, 0.64, 5.5, 6.8, 7.7], "optB88-vdW": [0.39, 0.65, 6.0, 7.1, 8.0], "RPBE": [0.42, 0.62, 6.3, 7.4, 8.2], "bonds_at_the_saddle": "C–H 1.39 Å", "log10_prefactor": 12.8}, {"step": "C* + H* → CH*", "times": "5", "rev-vdW-DF2": [-0.47, 0.63, 6.5, 7.6, 8.4], "r²SCAN+rVV10": [-0.37, 0.68, 6.0, 7.2, 8.1], "optB88-vdW": [-0.5, 0.66, 6.2, 7.3, 8.2], "RPBE": [-0.54, 0.62, 6.6, 7.7, 8.5], "bonds_at_the_saddle": "C–H 1.53 Å", "log10_prefactor": 13.2}, {"step": "2 CH* → C2H2*", "times": "4", "rev-vdW-DF2": [0.63, 1.26, -0.6, 1.8, 3.5], "r²SCAN+rVV10": [0.71, 1.31, -1.2, 1.3, 3.0], "optB88-vdW": [0.56, 1.23, -0.3, 2.0, 3.6], "RPBE": [0.58, 1.23, -0.3, 2.0, 3.6], "bonds_at_the_saddle": "C–C 2.33 Å", "log10_prefactor": 12.9}, {"step": "C2H2* + H* → CH2CH*", "times": "4", "rev-vdW-DF2": [0.35, 0.67, 5.7, 6.9, 7.8], "r²SCAN+rVV10": [0.48, 0.69, 5.4, 6.7, 7.6], "optB88-vdW": [0.29, 0.71, 5.3, 6.6, 7.5], "RPBE": [0.29, 0.67, 5.7, 6.9, 7.8], "bonds_at_the_saddle": "C–H 1.37 Å", "log10_prefactor": 12.8}, {"step": "CH2CH* + H* → C2H4*", "times": "7", "rev-vdW-DF2": [0.17, 0.45, 8.0, 8.8, 9.4], "r²SCAN+rVV10": [0.25, 0.45, 8.0, 8.8, 9.4], "optB88-vdW": [0.08, 0.48, 7.6, 8.5, 9.2], "RPBE": [0.06, 0.45, 8.0, 8.8, 9.4], "bonds_at_the_saddle": "C–H 1.48 Å", "log10_prefactor": 12.7}, {"step": "C2H4* → C2H4(g)", "times": "7", "rev-vdW-DF2": [1.39, 1.39, 2.7, 5.1, 6.8], "r²SCAN+rVV10": [1.6, 1.6, 0.4, 3.2, 5.2], "optB88-vdW": [1.35, 1.35, 3.1, 5.5, 7.1], "RPBE": [0.61, 0.61, 11.0, 12.0, 12.7], "log10_prefactor": 17.3}, {"step": "Ir* → Ir(s)", "reaction_energy_eV": {"rev-vdW-DF2": -1.83, "r²SCAN+rVV10": -1.93, "optB88-vdW": -1.73, "RPBE": -1.72}}]}, {"dose": "CH3CH(CH3)OH", "sum": "9/2 CH3CH(CH3)OH(g) → 9/2 CH3C(CH2)OH(g) + 9 H*", "steps": [{"step": "CH3CH(CH3)OH(g) → CH3CH(CH3)OH*", "times": "9/2", "rev-vdW-DF2": [-0.86, 0.0, 5.0, 5.0, 4.9], "r²SCAN+rVV10": [-1.09, 0.0, 5.0, 5.0, 4.9], "optB88-vdW": [-0.91, 0.0, 5.0, 5.0, 4.9], "RPBE": [0.03, 0.03, 0.3, 0.6, 0.8]}, {"step": "CH3CH(CH3)OH* → CH3CH(CH2)OH* + H*", "times": "9/2", "rev-vdW-DF2": [-0.21, 0.66, 6.1, 7.2, 7.9], "r²SCAN+rVV10": [-0.34, 0.59, 7.0, 7.9, 8.5], "optB88-vdW": [-0.14, 0.78, 4.9, 6.1, 7.0], "RPBE": [0.07, 0.91, 3.5, 5.0, 6.0], "bonds_at_the_saddle": "C–H 1.45 Å", "log10_prefactor": 13.0}, {"step": "CH3CH(CH2)OH* → CH3C(CH2)OH* + H*", "times": "9/2", "rev-vdW-DF2": [-0.29, 0.45, 10.3, 10.9, 11.3], "r²SCAN+rVV10": [-0.36, 0.51, 9.6, 10.3, 10.8], "optB88-vdW": [-0.22, 0.49, 9.9, 10.5, 11.0], "RPBE": [-0.02, 0.44, 10.4, 10.9, 11.3], "bonds_at_the_saddle": "C–H 1.60 Å", "log10_prefactor": 14.8}, {"step": "CH3C(CH2)OH* → CH3C(CH2)OH(g)", "times": "9/2", "rev-vdW-DF2": [1.58, 1.58, 2.4, 5.2, 7.2], "r²SCAN+rVV10": [1.89, 1.89, -1.0, 2.4, 4.8], "optB88-vdW": [1.53, 1.53, 2.9, 5.6, 7.5], "RPBE": [0.3, 0.3, 13.0, 13.1, 13.1], "log10_prefactor": 19.1}]}]}, "competing_reactions": {"fastest_steps_of_each_reactant_and_ligand": {"Ir(MeCp)(cod)*": [{"step": "Ir(MeCp)(cod)* → Ir(cyclo[CCH2CH2CHCHCH2CH2CH])(MeCp)* + H*", "values": "as above"}, {"step": "Ir(MeCp)(cod)* → Ir(cyclo[C(CH2)CHCHCHCH])(cod)* + H*", "rev-vdW-DF2": [-2.85, 0.61, 6.8, 7.9, 8.7], "r²SCAN+rVV10": [-3.22, 0.57, 7.2, 8.2, 8.9], "optB88-vdW": [-2.68, 0.7, 5.8, 7.1, 8.0], "RPBE": [-1.47, 0.61, 6.7, 7.9, 8.6], "bonds_at_the_saddle": "C–H 1.43 Å", "log10_prefactor": 13.2}, {"step": "Ir(MeCp)(cod)* → Ir(MeCp)(cod)(g)", "rev-vdW-DF2": [1.29, 1.29, 4.1, 6.5, 8.2], "r²SCAN+rVV10": [1.65, 1.65, 0.3, 3.4, 5.6], "optB88-vdW": [1.37, 1.37, 3.3, 5.9, 7.6], "RPBE": [-0.44, 0.0, 13.0, 13.1, 13.1], "log10_prefactor": 17.9}], "CH3CH(CH3)OH*": [{"step": "CH3CH(CH3)OH* → CH3CH(CH3)OH(g)", "rev-vdW-DF2": [0.86, 0.86, 8.1, 9.6, 10.6], "r²SCAN+rVV10": [1.09, 1.09, 5.7, 7.6, 8.9], "optB88-vdW": [0.91, 0.91, 7.6, 9.1, 10.2], "RPBE": [-0.03, 0.0, 13.0, 13.1, 13.1], "log10_prefactor": 17.2}, {"step": "CH3CH(CH3)OH* → CH3CH(CH3)O* + H*", "rev-vdW-DF2": [0.05, 0.71, 7.0, 8.0, 8.6], "r²SCAN+rVV10": [-0.05, 0.75, 6.6, 7.6, 8.3], "optB88-vdW": [0.05, 0.75, 6.6, 7.6, 8.3], "RPBE": [0.33, 0.9, 5.0, 6.3, 7.2], "bonds_at_the_saddle": "O–H 1.46 Å", "log10_prefactor": 14.2}, {"step": "CH3CH(CH3)OH* → CH3C(CH3)OH* + H*", "rev-vdW-DF2": [-0.17, 0.8, 6.6, 7.8, 8.7], "r²SCAN+rVV10": [-0.3, 0.85, 6.1, 7.4, 8.4], "optB88-vdW": [-0.1, 0.86, 5.9, 7.3, 8.3], "RPBE": [0.25, 0.94, 5.1, 6.6, 7.7], "bonds_at_the_saddle": "C–H 1.86 Å", "log10_prefactor": 14.9}], "(MeCp)*": [{"step": "(MeCp)* → cyclo[C(CH2)CHCHCHCH]* + H*", "rev-vdW-DF2": [-0.49, 0.51, 9.1, 9.9, 10.4], "r²SCAN+rVV10": [-0.62, 0.43, 9.9, 10.5, 11.0], "optB88-vdW": [-0.43, 0.61, 8.0, 9.0, 9.6], "RPBE": [-0.32, 0.66, 7.5, 8.5, 9.3], "bonds_at_the_saddle": "C–H 1.38 Å", "log10_prefactor": 14.3}], "cod*": [{"step": "cod* → cyclo[CCH2CH2CHCHCH2CH2CH]* + H*", "rev-vdW-DF2": [-0.43, 0.13, 12.6, 12.6, 12.6], "r²SCAN+rVV10": [-0.46, 0.09, 13.0, 12.9, 12.9], "optB88-vdW": [-0.35, 0.25, 11.3, 11.5, 11.7], "RPBE": [-0.35, 0.22, 11.5, 11.8, 11.9], "bonds_at_the_saddle": "C–H 1.46 Å", "log10_prefactor": 13.7}, {"step": "cod* → cod(g)", "rev-vdW-DF2": [2.07, 2.07, -2.9, 0.9, 3.6], "r²SCAN+rVV10": [2.54, 2.54, -7.9, -3.2, 0.1], "optB88-vdW": [1.95, 1.95, -1.6, 2.0, 4.5], "RPBE": [-0.05, 0.0, 13.0, 13.1, 13.1], "log10_prefactor": 19.2}]}, "the_precursor_alone": {"about": "One dose and purge of the precursor on the clean face at 400 °C, in rev-vdW-DF2's simulation.", "gases_given_off_less_taken_up_per_nm2": {"H2(g)": 7.5, "Ir(MeCp)(cod)(g)": -1.3, "cyclo[C(CH2)CHCHCHCH](g)": 0.049}, "left_on_each_nm2": {"CCHCHC*": 2.9, "CCHCHCHC*": 1.3}, "one_of_its_routes": "Ir(MeCp)(cod)(g) → Ir(s) + CCHCHCHC* + 9/4 CCHCHC* + 23/4 H2(g)", "steps": [{"step": "Ir(MeCp)(cod)(g) → Ir(MeCp)(cod)*", "values": "as above"}, {"step": "Ir(MeCp)(cod)* → Ir(cyclo[CCH2CH2CHCHCH2CH2CH])(MeCp)* + H*", "values": "as above"}, {"step": "Ir(cyclo[CCH2CH2CHCHCH2CH2CH])(MeCp)* → Ir(MeCp)* + cyclo[CCH2CH2CHCHCH2CH2CH]*", "values": "as above"}, {"step": "cyclo[CCH2CH2CHCHCH2CH2CH]* → cyclo[CCH2CH2CHCCH2CH2CH]* + H*", "values": "as above"}, {"step": "cyclo[CCH2CH2CHCCH2CH2CH]* → cyclo[CCH2CH2CHCCHCH2CH]* + H*", "values": "as above"}, {"step": "cyclo[CCH2CH2CHCCHCH2CH]* → cyclo[CCCH2CH2CCHCH2CH]* + H*", "values": "as above"}, {"step": "cyclo[CCCH2CH2CCHCH2CH]* → cyclo[CCCH2CH2CCCH2CH]* + H*", "values": "as above"}, {"step": "cyclo[CCCH2CH2CCCH2CH]* → CCH2CH2CCCH2CHC*", "values": "as above"}, {"step": "CCH2CH2CCCH2CHC* → CCH2CH2CCCHCHC* + H*", "values": "as above"}, {"step": "CCH2CH2CCCHCHC* → CCH2CH2C* + CCHCHC*", "values": "as above"}, {"step": "Ir(MeCp)* → Ir(cyclo[C(CH2)CHCHCHCH])* + H*", "values": "as above"}, {"step": "Ir(cyclo[C(CH2)CHCHCHCH])* → Ir* + cyclo[C(CH2)CHCHCHCH]*", "values": "as above"}, {"step": "cyclo[C(CH2)CHCHCHCH]* → cyclo[C(CH)CHCHCHCH]* + H*", "values": "as above"}, {"step": "cyclo[C(CH)CHCHCHCH]* → cyclo[C(C)CHCHCHCH]* + H*", "values": "as above"}, {"step": "cyclo[C(C)CHCHCHCH]* → cyclo[C(C)CCHCHCH]* + H*", "values": "as above"}, {"step": "cyclo[C(C)CCHCHCH]* → CCHCHCHCC*", "values": "as above"}, {"step": "CCHCHCHCC* → CCHCHCHC* + C*", "values": "as above"}, {"step": "CCH2CH2C* → CCH2CHC* + H*", "values": "as above"}, {"step": "CCH2CHC* → CCHCHC* + H*", "values": "as above"}, {"step": "C* + H* → CH*", "times": "1/2", "values": "as above"}, {"step": "CH* + C* → CHC*", "times": "1/4", "rev-vdW-DF2": [0.72, 1.44, -2.3, 0.4, 2.3], "r²SCAN+rVV10": [0.79, 1.53, -3.2, -0.4, 1.6], "optB88-vdW": [0.68, 1.41, -2.0, 0.6, 2.5], "RPBE": [0.65, 1.41, -2.0, 0.7, 2.5], "bonds_at_the_saddle": "C–C 2.29 Å", "log10_prefactor": 13.0}, {"step": "CHC* + CH* → CHCHC*", "times": "1/4", "rev-vdW-DF2": [0.0, 1.27, -0.5, 1.8, 3.4], "r²SCAN+rVV10": [0.08, 1.4, -1.9, 0.7, 2.5], "optB88-vdW": [-0.05, 1.25, -0.3, 2.0, 3.6], "RPBE": [-0.01, 1.27, -0.6, 1.8, 3.4], "bonds_at_the_saddle": "C–C 2.00 Å", "log10_prefactor": 13.0}, {"step": "CHCHC* + C* → CCHCHC*", "times": "1/4", "rev-vdW-DF2": [-0.53, 1.12, 1.2, 3.2, 4.7], "r²SCAN+rVV10": [-0.42, 1.27, -0.4, 1.9, 3.6], "optB88-vdW": [-0.54, 1.12, 1.2, 3.3, 4.7], "RPBE": [-0.57, 1.12, 1.2, 3.3, 4.7], "bonds_at_the_saddle": "C–C 2.13 Å", "log10_prefactor": 13.1}, {"step": "2 H* → H2*", "times": "23/4", "rev-vdW-DF2": [0.96, 1.01, 4.0, 6.0, 7.3], "r²SCAN+rVV10": [1.18, 1.19, 2.2, 4.4, 6.0], "optB88-vdW": [0.88, 0.95, 4.7, 6.5, 7.8], "RPBE": [0.77, 0.93, 4.9, 6.7, 7.9], "bonds_at_the_saddle": "H–H 0.76 Å", "log10_prefactor": 14.9}, {"step": "H2* → H2(g)", "times": "23/4", "rev-vdW-DF2": [0.05, 0.05, 11.1, 11.0, 11.0], "r²SCAN+rVV10": [0.06, 0.06, 11.0, 10.9, 10.9], "optB88-vdW": [0.06, 0.06, 11.0, 10.9, 10.9], "RPBE": [-0.02, 0.0, 11.8, 11.6, 11.5], "log10_prefactor": 11.4}, {"step": "Ir* → Ir(s)", "values": "as above"}]}, "by_thermodynamics": {"about": "Each reactant's most favourable overall reaction by itself or with the film, whatever its rate, among the calculated solids and this network's gases, by rev-vdW-DF2's free energy at 300 °C.", "Ir(MeCp)(cod)": {"reaction": "Ir(MeCp)(cod)(g) → Ir(s) + 37/4 C(s) + 19/4 CH4(g)", "electronic energy, and free energy at 200, 300 and 400 °C with each gas at 1 bar, in eV": {"rev-vdW-DF2": [-5.68, -8.34, -8.84, -9.31], "r²SCAN+rVV10": [-5.86, -8.53, -9.02, -9.5], "optB88-vdW": [-5.87, -8.53, -9.03, -9.5], "RPBE": [-5.0, -7.67, -8.16, -8.64]}, "agreement": "The functionals agree on the sign at 300 °C, where they differ by up to 0.87 eV, or 10% of its mean size."}, "CH3CH(CH3)OH": {"reaction": "CH3CH(CH3)OH(g) → 1/2 C(s) + 1/2 CO2(g) + 2 CH4(g)", "electronic energy, and free energy at 200, 300 and 400 °C with each gas at 1 bar, in eV": {"rev-vdW-DF2": [-0.65, -1.7, -1.89, -2.07], "r²SCAN+rVV10": [-0.63, -1.68, -1.87, -2.05], "optB88-vdW": [-0.7, -1.75, -1.94, -2.12], "RPBE": [-0.94, -1.99, -2.18, -2.36]}, "agreement": "The functionals agree on the sign at 300 °C, where they differ by up to 0.31 eV, or 16% of its mean size."}}, "decomposition_in_the_gas": {"method": "Single points in Gaussian bases in our DFT code, on PBE0-D3(BJ) structures, for the single steps that a search with the learned potential OrbMol-v2 found likeliest. Saddles have transition-state theory's rates, and bonds that break without one a ceiling, from rejoining at every collision. The rates are for 10 Pa of the vapour in 100 Pa of N2, and are forward ones alone, so less is lost where the products rejoin. Surfaces, chains and routes of several steps aren't counted, and can be far faster. Against 5 measured rates of silanes' and aluminium alkyls' eliminations at high pressure, the rates were off by a mean factor of 18.1 in ωB97M-V, 19.8 in PBE0-D3(BJ) and 86.0 in r²SCAN-D4. As free-energy barriers, in ωB97M-V, 8 differences between them of over 0.2 eV (0.68 on average) were 29% off, and 100% had the right sign. So ωB97M-V missed our pass mark (tenfold, with differences under 50% off and 85% right in sign). No transition metal's rate was checked, nor the slowing at low pressure. These rates aren't in the simulation.", "Ir(MeCp)(cod)": {"fastest_at_400_°C": "Ir(MeCp)(cod) → Ir(cyclo[CH2CH2CHCHCH2CHCHCH])(MeCp) + H", "doubts": ["A cyclic diene can pass its hydrogens to the metal and on to another ligand, or lose them as H2, in several steps, which the total lacks."], "log10 of a ceiling on the calculated channels' forward rate per second at 200, 300 and 400 °C": {"ωB97M-V": [-23.8, -17.2, -12.4], "PBE0-D3(BJ)": [-21.4, -15.3, -10.9], "r²SCAN-D4": [-20.0, -14.2, -10.0], "ωB97M(2)": [-23.6, -16.8, -12.2]}}, "CH3CH(CH3)OH": {"fastest_at_400_°C": "CH3CH(CH3)OH → CH3CHCH2 + H2O", "log10 of the calculated channels' forward rate per second at 200, 300 and 400 °C": {"ωB97M-V": [-16.1, -10.9, -7.3], "PBE0-D3(BJ)": [-15.7, -10.5, -6.9], "r²SCAN-D4": [-14.0, -9.2, -5.6], "ωB97M(2)": [-16.6, -11.3, -7.6], "CCSD(T)": [-16.9, -11.6, -7.8]}}}}, "simulated_growth": {"about": "Simulated every 25 °C. Growth is the metal's atoms a nm² in the last cycle, and counts from 0.15. It's unlimited, as in chemical vapour deposition, if it's over 30 or if a dose of the precursor by itself still deposits over a quarter as much after 200 to 1,900 s of it, on the shared steps, which lack any traps or routes that this cycle's add. That deposit may then still be changing, by tenfold or more. What one reactant deposits otherwise is named at about that share, and etching is a net loss of the metal. Such rates assume an endless supply of gas. Self-limited growth needn't be saturated, since the cycle may clear the residues that stop a reactant by itself. A window is where growth is self-limited, the metal's share of the deposit is within 9 at.% of the film's, the precursor doesn't go on depositing with its residues, and no foreign solid is named. One is named only if it's favoured at the end of every dose (in unlimited growth, of the precursor's), among the elements and the incomplete set of compounds, nearly all binary, that were calculated. The face also has to hold over one atom a nm² of each of its foreign elements, even if only in whole ligands, so a solid may be favoured within a window too. Of several, the one that gains most for each of its atoms is named, though another may be more stable. Where the cycles swing, and no solid passes that test in all of them, one that passes it in over half of them is named. All four functionals put every checked deposition from a halide, a carbonyl or RuO4 too far uphill, by about half of its enthalpy's mean size, so a lack of growth, or etching, may be false even where they agree.", "doubt": "The precursor's carbon has no sink in the model's main runs, so any that stays shuts the face, and limits the growth by assumption. A lack of deposition by the precursor alone, or a window's upper end, is therefore no sign that it's stable. In the other limit, if its carbon can also become graphite with no barrier, which may be too easy, the precursor alone first goes on depositing at 400 °C in rev-vdW-DF2. Only bare C atoms and chains become graphite, so any other fragments can jam the face, and delay that by over 100 K.", "rev-vdW-DF2": {"outcomes": {"50 to 650 °C": "no growth of Ir, with solid C favoured"}, "°C": [100, 150, 200, 250, 300, 350, 400], "Ir in a cycle": [0, 0, 0, 0, 0, 0, 0], "Ir from the precursor alone, with no sink for its carbon": [0, 0, 0, 0.013, 0, 0, 0], "Ir from the precursor alone, if its residues can form solids, and its carbon graphite, with no barrier": [0, 0, 0, 0.013, 0, 0, 0.7], "C left in broken ligands by its first dose": [12, 12, 12, 12, 15, 18, 18], "at_400_°C_where_the_cycles_give_no_growth": {"left_on_each_nm2": {"CCHCHC*": 3.0, "CCHCHCHC*": 1.3}}}, "r²SCAN+rVV10": {"outcomes": {"50 to 650 °C": "no growth of Ir, with solid C favoured"}, "°C": [100, 150, 200, 250, 300, 350, 400], "Ir in a cycle": [0, 0, 0, 0, 0, 0, 0], "Ir from the precursor alone, with no sink for its carbon": [0, 0, 0, 0, 0, 0, 0], "Ir from the precursor alone, if its residues can form solids, and its carbon graphite, with no barrier": [0, 0, 0, 0.005, 0, 0, 0.67], "C left in broken ligands by its first dose": [12, 12, 12, 12, 13, 18, 18], "at_400_°C_where_the_cycles_give_no_growth": {"left_on_each_nm2": {"CCHCHC*": 2.9, "CCHCHCHC*": 1.3}, "most_limiting_step": "None was found within a few cycles, but making C2H2* → C2H2(g) ten times faster both ways helps later. Over the last 20 of 200 more cycles the mean growth is 1.2e-06 with that haste, and 5.3e-07 without. No other step was followed so long."}}, "optB88-vdW": {"outcomes": {"50 to 650 °C": "no growth of Ir, with solid C favoured"}, "°C": [100, 150, 200, 250, 300, 350, 400], "Ir in a cycle": [0, 0, 0, 0, 0, 0, 0], "Ir from the precursor alone, with no sink for its carbon": [0, 0, 0, 0.015, 0, 0, 0], "Ir from the precursor alone, if its residues can form solids, and its carbon graphite, with no barrier": [0, 0, 0, 0.017, 0, 0, 0], "where_the_layer_swings_from_cycle_to_cycle_so_that_the_last_ones'_mean_is_given": "500 °C", "C left in broken ligands by its first dose": [12, 12, 12, 13, 19, 20, 20], "at_400_°C_where_the_cycles_give_no_growth": {"left_on_each_nm2": {"CCHCHC*": 2.3, "CCHCHCHC*": 1.4, "CCH2CH2CCCHCHC*": 0.43}}}, "RPBE": {"outcomes": {"50 to 650 °C": "no growth of Ir"}, "°C": [100, 150, 200, 250, 300, 350, 400], "Ir in a cycle": [0, 0, 0, 0, 0, 0, 0], "Ir from the precursor alone, with no sink for its carbon": [0, 0, 0, 0, 0, 0, 0], "Ir from the precursor alone, if its residues can form solids, and its carbon graphite, with no barrier": [0, 0, 0, 0, 0, 0, 0], "C left in broken ligands by its first dose": [0, 0, 0, 0, 0, 0, 0], "at_400_°C_where_the_cycles_give_no_growth": {"left_on_each_nm2": {}, "most_limiting_step": "Ir(MeCp)(cod)* → Ir(cyclo[C(CH2)CHCHCHCH])(cod)* + H*, in the dose and purge of Ir(MeCp)(cod). Its barrier on the bare face is 0.61 eV. Made ten times faster both ways, it raises the growth a few cycles later from 2.9e-08 to 2.9e-07, the most of 35 tried that pile up no residue. Over the last 20 of 200 more cycles the mean growth is 2.9e-07 with that haste, and 2.9e-08 without."}}, "rev-vdW-DF2, if every adsorbate crowds every other": {"50 to 650 °C": "no growth of Ir, with solid C favoured"}}, "one_simulated_cycle": {"about": "Cycle 100 of rev-vdW-DF2's simulation at 400 °C, on each nm². Only the largest amounts are given.", "doses": [{"dose": "Ir(MeCp)(cod)", "gases_given_off_less_taken_up": {}, "left_after_its_purge": {"CCHCHC*": 3.0, "CCHCHCHC*": 1.3}}, {"dose": "CH3CH(CH3)OH", "gases_given_off_less_taken_up": {}, "left_after_its_purge": {"CCHCHC*": 3.0, "CCHCHCHC*": 1.3}}]}, "simulated_window_up_to_400_°C": {"rev-vdW-DF2": "none", "r²SCAN+rVV10": "none", "optB88-vdW": "none", "RPBE": "none", "agreement": "No functional has one.", "rev-vdW-DF2, if every adsorbate crowds every other": "none"}}